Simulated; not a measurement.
{"formula": "TlNbH2Cl8", "space_group": "P-1", "property": "band gap", "method": {"name": "HSE06, without phonons or spin–orbit coupling, but for the values that name the coupling", "program": "dft", "known_error": "We have no test on such crystals, and in our tests on other compounds of early transition metals HSE06 was usually wider than the measured gap, mostly an edge of absorption, by 0.4 to 1.0 eV."}, "notes": ["HSE06's band edges were sought on its k-mesh, at points where the ground state's bands lie at or near their edges, and where its own levels pointed to a narrower gap. So a place that symmetry doesn't fix is usually taken from those bands, and is only rough.", "The change that spin–orbit coupling makes to the gap is from HSE06 made self-consistent with it.", "In our tests on five halides of Tl or Pb, HSE06's gap with the coupling was 0.4 to 1.0 eV narrower than the measured one.", "Coordinates of k are in the reciprocal axes of the conventional cell."], "caution": "The crystal's structure or ground state is in some doubt; see the notes after the results.", "structure": {"cell": {"a": 6.306, "b": 7.154, "c": 6.487, "alpha": 89.26, "beta": 96.27, "gamma": 100.62}, "sites": [["Tl", "1a", 0, 0, 0], ["Nb", "1e", 0.5, 0.5, 0], ["H", "2i", 0.3684, 0.8153, 0.6141], ["Cl", "2i", 0.1969, 0.8917, 0.5684], ["Cl", "2i", 0.1591, 0.4235, 0.8039], ["Cl", "2i", 0.4087, 0.7812, 0.1195], ["Cl", "2i", 0.3539, 0.3293, 0.2875]], "relaxed_in": "r²SCAN+rVV10", "starting_structure": "a calculated one from the Alexandria database"}, "values": {"band_gap_eV": 3.04, "gap_type": "indirect", "valence_top_at": "near k = (0.19, 0.17, −0.39)", "conduction_bottom_at": "zone-boundary point k = (0.5, 0, −0.5)", "least_direct_gap_eV": 3.16, "least_direct_gap_at": "zone-boundary point k = (0.5, 0, 0)", "band_gap_with_spin_orbit_eV": 3.02, "least_direct_gap_with_spin_orbit_eV": 3.14}, "ground_state": {"method": "r²SCAN+rVV10", "program": "dft", "energy_above_hull_meV_per_atom": 14, "band_gap_eV": 2.34, "band_gap_with_spin_orbit_eV": 2.31, "magnetic_order": "none"}, "notes_on_the_results": {"notes": ["The remaining notes are on the crystal's structure and ground state.", "The crystal's relaxation moved far from the starting structure."]}, "run_times": {"this_property": ["HSE06 single point with band energies, 2 runs (12 atoms): 7 s (18 k-points, bands at 3 k-points) and 20 s (36 k-points, bands at 9 k-points) on 16 vCPUs.", "HSE06+SOC single point with band energies (12 atoms, 18 k-points, bands at 3 k-points): 43 s on 16 vCPUs (AMD EPYC).", "Together these used 19 vCPU-minutes."]}}